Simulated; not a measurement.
{"formula": "BaMg6Zn3", "space_group": "P2_1/m", "property": "plasma frequency and Fermi velocity", "method": {"name": "r²SCAN", "program": "The DFT code and BoltzTraP2 26.3.1", "known_error": "In our tests on 28 metals, its plasma frequencies missed the measured ones by 13% in the median and were mostly too high, most of all in the magnets Fe and FeSn, at 1.7 and 2.6 times the measured."}, "notes": ["BoltzTraP2 interpolated the bands from 7120 irreducible k-points. The sums over the Fermi surface are at 300 K, without spin–orbit coupling. The plasma frequency is Drude's, unscreened. All electrons are taken to have one mean free path λ, which isn't calculated. Correlations that make electrons heavier are left out."], "structure": {"cell": {"a": 8.423, "b": 4.616, "c": 12.085, "beta": 99.87}, "sites": [["Ba", "2e", 0.0608, 0.25, 0.2357], ["Mg", "2e", 0.1083, 0.25, 0.5664], ["Mg", "2e", 0.3349, 0.25, 0.864], ["Mg", "2e", 0.4, 0.25, 0.4678], ["Mg", "2e", 0.5914, 0.25, 0.7187], ["Mg", "2e", 0.6589, 0.25, 0.3211], ["Mg", "2e", 0.7236, 0.25, 0.9772], ["Zn", "2e", 0.0663, 0.25, 0.9687], ["Zn", "2e", 0.441, 0.25, 0.1214], ["Zn", "2e", 0.7809, 0.25, 0.5486]], "relaxed_in": "r²SCAN", "starting_structure": "a calculated one from the Alexandria database"}, "values": {"plasma_frequency_eV": 3.72, "rms_fermi_velocity_1e5_m_per_s": 5.3, "resistivity_times_mean_free_path_1e-16_ohm_m2": 20.6, "lowest_plasma_frequency_eV": 3.03, "highest_plasma_frequency_eV": 4.61, "resistivity_times_mean_free_path_along_best_axis_1e-16_ohm_m2": 14.3, "resistivity_times_mean_free_path_along_worst_axis_1e-16_ohm_m2": 29.6}, "ground_state": {"method": "r²SCAN", "program": "dft", "energy_above_hull_meV_per_atom": 51, "magnetic_order": "none"}, "notes_on_the_results": {"notes": ["The plasma frequency is 4.61 eV along b, 3.33 at 2° from [101] and 3.03 at 19° from [10−1], with a root mean square of 3.72. On their own k-mesh, these sums have 0.44 states per eV and atom at the Fermi level.", "The resistivity times λ is 14.3 × 10⁻¹⁶ Ω m² along b, 23.7 at 5° from [101] and 29.6 at 23° from a, with a harmonic mean of 20.6."]}, "run_times": {"this_property": ["r²SCAN single point with band energies, 16 runs (20 atoms, 100 k-points): from 20 s (bands at 52 k-points) to 1.9 min (bands at 1,424 k-points) on 16 vCPUs (AMD EPYC), summing to 19 min.", "BoltzTraP2, band interpolation and Boltzmann transport, 5 runs (20 atoms): from 3 s (11 bands, 52 irreducible k-points) to 37 s (12 bands, 2,563 irreducible k-points) on 4 vCPUs (AMD EPYC), summing to 56 s.", "BoltzTraP2, band interpolation and Boltzmann transport (20 atoms, 12 bands, 7,120 irreducible k-points): 2.6 min on 32 vCPUs (AMD EPYC).", "Together these used 6.4 vCPU-hours."]}}